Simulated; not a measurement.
{"formula": "Ba2RuRhSi2", "space_group": "P-4m2", "property": "a calculation that gave no result", "of": {"calculation": "magnetocrystalline anisotropy", "settings": {"functional": "r2SCAN", "self-consistent": false}}, "method": {"name": "magnetocrystalline anisotropy, for the crystal as relaxed in r²SCAN+rVV10", "program": "dft"}, "notes": ["The remaining notes are on the crystal's structure and ground state.", "r²SCAN+rVV10 can give a metal moments that are too large, or that the real one lacks, and can choose the wrong order."], "structure": {"cell": {"a": 4.195, "c": 9.493}, "sites": [["Ba", "2g", 0, 0.5, 0.2907], ["Ru", "1a", 0, 0, 0], ["Rh", "1b", 0.5, 0.5, 0], ["Si", "2g", 0, 0.5, 0.8842]], "relaxed_in": "r²SCAN+rVV10", "starting_structure": "a calculated one from the Open Quantum Materials Database"}, "ground_state": {"method": "r²SCAN+rVV10", "program": "dft", "energy_above_hull_meV_per_atom": 0, "magnetic_order": "ferromagnetic", "kind_of_order_is_decided_in_this_method": false}, "notes_on_the_results": {"notes": ["The anisotropy is not settled, since the spins' response to spin–orbit coupling could not be solved."]}, "run_times": {"this_calculation": ["r²SCAN single point with force-theorem magnetic anisotropy, stopped by an error (6 atoms, 324 k-points, spin-polarised): 38 s on 16 vCPUs (AMD EPYC)."]}}